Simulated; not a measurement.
{"material": "amorphous SiO₂/largely crystalline HfO₂ with an oxide layer of 50% Dy and 50% Y", "family": "dipole layers between amorphous silica and largely crystalline hafnia", "design": {"dopant": "Dy", "codopant": "Y", "share": 50}, "added_cations_1e14_per_cm2": {"Dy": 3.63, "Y": 3.63}, "method": "Learned potentials made this structure. NEP89 quenched the two films, and PET-MAD relaxed them, and then, with every mass set to 25 u, melted the middle of the stack at 5000 K, held it at 3200 K for 4.5 ps, cooled it to 1400 K in 9 ps and then to 100 K, and relaxed it. r²SCAN in our DFT code at 500 eV (PAW, Γ point, dipole correction) then relaxed it for up to 12 steps, towards 0.12 eV/Å. Atoms tagged 0 stayed where the potentials put them, and those tagged 2 moved as one body. The undoped stacks' and crystalline oxides' values were calculated beforehand in our DFT code, with the same PAW files. A threshold shift is the vacuum step of a blank, which is the same stack with a layer of HfO₂, less this stack's. The learned potential is poor for open 4f shells, so it melted Y in place of Dy, and only the DFT relaxation tells the two apart. There Dy is trivalent, with its 4f electrons held in the core, so their levels are left out of the gap.", "check_against_measurements": "This method missed its check: for six elements, differences between mean shifts were 0.32 V off, where 0.25 was allowed and predicting no change gives 0.44. That supports a large change's direction, and not its size. The other quantities are unchecked. Measured with Dy alone, in other stacks: about −0.25 V from a 1 nm cap, of which an unknown share reached the interface (Van Elshocht et al., Journal of Vacuum Science and Technology B 27, 209, 2009). Measured with Y alone, in other stacks: −0.14 V for 0.1 nm of its oxide, and −0.22 V for 0.7 nm (Zheng et al., IEEE Transactions on Electron Devices, 2022).", "limits": "There is no silicon channel, gate metal or fixed charge, and the layer was put at the interface by hand. The potentials have no explicit long-range electrostatics. PET-MAD's energies favour large dipoles more than r²SCAN's do, so it probably exaggerates differences between layers. The slab's free faces can set its gap. The melt's height is fixed by an assumed volume for each oxide, which the added thickness mostly repeats.", "note": "This is one small glass. Its step scatters from glass to glass by 0.6 to 1.2 V, depending on the layer, so only the mean of many is a prediction. A state's shares are as our DFT code divides it among the atoms, and another division would give other shares.", "caution": "Some of these results are doubtful; see the notes after them.", "zero_of_the_shifts": "The blank only adds HfO₂ to HfO₂, which should shift nothing, yet its vacuum step lies 0.26 ± 0.05 V from that of the stack with no layer, for an unknown cause. So the zero of these shifts is unsure by about that much, and those from the blank were mostly more negative than the measured ones.", "threshold_shift_of_all_cells_V": {"mean": -0.301, "standard_error": 0.07, "cells": 128, "mean_from_the_stack_with_no_layer": -0.036}, "r2SCAN": {"vacuum_step_hafnia_less_silica_eV": -0.73, "slab_gap_eV": 4.476, "highest_filled_state_shares": {"Si": 0.0, "O": 0.96, "Hf": 0.03, "Y": 0.0, "Dy": 0.01}, "lowest_empty_state_shares": {"Si": 0.02, "O": 0.53, "Hf": 0.32, "Y": 0.11, "Dy": 0.02}, "threshold_shift_V": -0.81, "largest_force_left_eV_per_angstrom": 0.094, "dopants": {"Dy": {"effective_coordination_number": 5.3, "oxygen_bond_angstrom": 2.26, "share_of_its_oxygens_on_Si": 0.45, "share_of_its_oxygens_on_Hf": 0.6}, "Y": {"effective_coordination_number": 4.88, "oxygen_bond_angstrom": 2.258, "share_of_its_oxygens_on_Si": 0.35, "share_of_its_oxygens_on_Hf": 0.75}}, "Si_O_Si_bridges": 39, "oxygens_on_one_Si": 18, "O_O_bonds": 0}, "structure_from_the_learned_potentials": {"cell_angstrom": [10.5, 10.5, 30.0], "elements": "Si O Si O O O O Si Si Si O Si Si O O O O O Si O O O Si Si O O Si O O Si Si O Si O O O O O Si O O Si O O O O O Si Si O O O O Si Si O O O O O O Si Si O O O O Si O Si O O O Hf Hf O Hf Hf O Hf Hf O O O O O O O O O Hf Hf Hf O O O O O O O Hf Hf Hf Hf O O O O Hf O O O Hf O O Hf O O O O O Hf O O O O O Hf O O O O Hf O Hf Hf Hf Hf O O O O O Hf O O O O Y O Dy Y O Y Dy O O O O O Dy Dy O Y", "tags": "11111001000011011001110101010110000100111000010100101100000111001011101122211121121121111122211112121112121211111212221211212212111211111211122111111111111111111111", "positions_angstrom": [[6.457, 6.754, 10.031], [7.342, 0.288, 10.257], [1.812, 4.366, 10.881], [1.67, 0.882, 10.268], [9.861, 10.382, 10.043], [4.228, 0.771, 6.273], [3.615, 0.023, 8.628], [10.079, 5.981, 10.3], [8.544, 1.323, 6.389], [1.654, 8.799, 6.893], [7.317, 7.693, 6.37], [6.32, 3.353, 6.425], [8.715, 3.424, 10.919], [7.318, 3.001, 10.228], [10.498, 6.438, 8.814], [6.565, 5.773, 11.307], [9.422, 4.498, 9.996], [3.289, 8.769, 6.724], [4.272, 9.977, 7.243], [6.802, 8.265, 10.517], [2.014, 0.759, 15.055], [10.203, 2.24, 14.542], [1.027, 1.058, 6.104], [5.902, 2.938, 9.467], [3.034, 5.487, 8.29], [4.888, 2.073, 10.425], [7.544, 6.204, 7.013], [9.17, 6.818, 11.288], [8.376, 9.32, 8.253], [4.875, 1.279, 11.902], [7.895, 9.249, 14.316], [3.107, 3.1, 7.399], [0.102, 6.146, 7.235], [7.594, 2.522, 5.84], [7.888, 10.376, 5.973], [8.736, 7.871, 14.431], [9.104, 5.886, 6.706], [1.35, 9.315, 8.435], [0.22, 0.833, 11.037], [0.566, 0.274, 12.5], [0.976, 5.726, 11.101], [2.081, 4.222, 7.934], [1.308, 1.248, 7.71], [0.946, 4.78, 6.927], [2.177, 1.953, 5.326], [6.56, 9.02, 15.206], [8.712, 1.345, 8.033], [6.758, 9.649, 11.285], [7.343, 9.203, 6.973], [6.665, 4.953, 6.433], [5.968, 2.173, 12.746], [1.139, 9.95, 5.846], [3.441, 1.204, 12.629], [4.078, 5.496, 9.509], [8.544, 0.18, 9.157], [5.803, 9.532, 7.365], [6.145, 2.661, 7.904], [0.892, 7.412, 6.585], [7.179, 6.339, 8.592], [8.462, 3.895, 12.446], [1.554, 3.751, 9.388], [1.926, 7.903, 15.77], [2.012, 0.276, 8.821], [4.918, 3.121, 5.588], [3.39, 4.958, 10.934], [10.025, 1.533, 5.744], [9.607, 2.059, 11.2], [6.002, 5.57, 15.441], [5.239, 4.396, 9.385], [3.613, 2.255, 6.099], [4.837, 6.894, 9.657], [5.271, 10.198, 11.67], [2.046, 9.662, 22.825], [9.052, 7.991, 23.955], [0.313, 5.554, 22.347], [0.327, 3.687, 21.353], [9.161, 2.658, 21.789], [7.383, 2.771, 19.079], [9.062, 4.565, 22.852], [3.383, 0.444, 16.726], [7.29, 5.718, 18.255], [7.303, 6.746, 24.083], [10.105, 1.807, 17.195], [7.073, 1.038, 21.526], [5.55, 1.599, 23.529], [7.359, 3.602, 21.217], [0.178, 6.416, 20.436], [9.061, 2.021, 19.849], [2.19, 2.364, 19.649], [9.52, 9.308, 16.788], [3.793, 0.264, 23.362], [7.294, 0.263, 23.374], [5.55, 8.0, 23.948], [1.099, 7.446, 17.102], [3.831, 3.682, 21.211], [3.157, 4.86, 17.794], [4.08, 2.204, 17.427], [3.805, 9.186, 24.665], [7.074, 8.806, 20.138], [9.053, 1.595, 23.545], [9.638, 7.393, 16.399], [0.029, 0.302, 15.948], [5.389, 7.429, 20.147], [3.813, 5.558, 22.345], [3.786, 6.15, 20.375], [2.052, 1.599, 23.527], [7.327, 6.182, 20.321], [2.041, 7.092, 22.148], [3.077, 4.96, 15.801], [3.945, 1.083, 21.547], [8.443, 4.087, 17.832], [5.338, 4.188, 15.977], [2.05, 2.658, 21.727], [5.563, 4.572, 22.842], [4.798, 9.88, 17.758], [0.292, 0.261, 23.372], [5.543, 7.091, 22.143], [3.802, 6.744, 24.086], [6.89, 1.465, 17.72], [0.298, 9.181, 24.674], [3.324, 8.815, 15.898], [9.035, 7.868, 20.179], [7.292, 9.184, 24.674], [4.033, 8.837, 20.158], [2.062, 4.569, 22.844], [0.303, 6.74, 24.092], [8.908, 7.045, 18.262], [7.318, 5.556, 22.345], [0.396, 1.171, 21.545], [4.854, 0.867, 15.331], [7.56, 9.639, 12.714], [5.552, 9.664, 22.813], [5.297, 8.342, 16.549], [0.054, 9.122, 19.918], [5.948, 2.23, 16.175], [9.744, 3.545, 16.053], [5.561, 2.648, 21.841], [2.049, 7.994, 23.954], [5.478, 2.182, 19.809], [1.382, 3.857, 15.754], [5.741, 7.198, 18.162], [9.056, 7.088, 22.147], [9.046, 9.658, 22.828], [3.857, 3.494, 19.001], [8.746, 0.065, 14.703], [6.438, 5.442, 13.902], [1.558, 0.042, 17.509], [0.944, 8.856, 14.877], [8.296, 1.857, 13.486], [7.736, 2.846, 15.311], [5.212, 4.338, 12.478], [2.314, 9.964, 13.406], [1.476, 3.269, 11.935], [5.525, 10.492, 19.996], [0.411, 0.92, 19.231], [4.724, 6.564, 15.634], [5.926, 4.335, 18.739], [3.597, 4.117, 13.972], [9.599, 5.474, 15.345], [7.206, 6.258, 16.273], [1.887, 2.681, 13.893], [8.479, 6.015, 13.181], [2.245, 6.565, 14.959], [1.913, 7.677, 20.034]]}, "structure_after_r2SCAN": {"cell_angstrom": [10.5, 10.5, 30.0], "elements": "Si O Si O O O O Si Si Si O Si Si O O O O O Si O O O Si Si O O Si O O Si Si O Si O O O O O Si O O Si O O O O O Si Si O O O O Si Si O O O O O O Si Si O O O O Si O Si O O O Hf Hf O Hf Hf O Hf Hf O O O O O O O O O Hf Hf Hf O O O O O O O Hf Hf Hf Hf O O O O Hf O O O Hf O O Hf O O O O O Hf O O O O O Hf O O O O Hf O Hf Hf Hf Hf O O O O O Hf O O O O Y O Dy Y O Y Dy O O O O O Dy Dy O Y", "tags": "11111001000011011001110101010110000100111000010100101100000111001011101122211121121121111122211112121112121211111212221211212212111211111211122111111111111111111111", "positions_angstrom": [[6.436, 6.804, 10.002], [7.308, 0.332, 10.203], [1.819, 4.414, 10.856], [1.66, 0.894, 10.258], [9.845, 10.403, 10.067], [4.228, 0.771, 6.273], [3.615, 0.023, 8.628], [10.11, 6.037, 10.315], [8.544, 1.323, 6.389], [1.654, 8.799, 6.893], [7.317, 7.693, 6.37], [6.32, 3.353, 6.425], [8.724, 3.489, 10.906], [7.332, 3.081, 10.205], [10.498, 6.438, 8.814], [6.558, 5.817, 11.254], [9.478, 4.548, 10.013], [3.289, 8.769, 6.724], [4.272, 9.977, 7.243], [6.754, 8.324, 10.482], [2.025, 0.897, 14.988], [10.202, 2.366, 14.498], [1.027, 1.058, 6.104], [5.918, 2.996, 9.453], [3.034, 5.487, 8.29], [4.901, 2.141, 10.402], [7.544, 6.204, 7.013], [9.213, 6.873, 11.307], [8.376, 9.32, 8.253], [4.88, 1.37, 11.884], [7.906, 9.368, 14.244], [3.107, 3.1, 7.399], [0.102, 6.146, 7.235], [7.594, 2.522, 5.84], [7.888, 10.376, 5.973], [8.752, 8.003, 14.383], [9.104, 5.886, 6.706], [1.35, 9.315, 8.435], [0.208, 0.887, 11.033], [0.57, 0.378, 12.503], [1.051, 5.82, 11.049], [2.081, 4.222, 7.934], [1.308, 1.248, 7.71], [0.946, 4.78, 6.927], [2.177, 1.953, 5.326], [6.561, 9.186, 15.121], [8.712, 1.345, 8.033], [6.722, 9.713, 11.246], [7.343, 9.203, 6.973], [6.665, 4.953, 6.433], [5.986, 2.253, 12.714], [1.139, 9.95, 5.846], [3.437, 1.361, 12.585], [4.089, 5.516, 9.49], [8.544, 0.18, 9.157], [5.803, 9.532, 7.365], [6.145, 2.661, 7.904], [0.892, 7.412, 6.585], [7.179, 6.339, 8.592], [8.46, 3.978, 12.422], [1.557, 3.756, 9.383], [1.933, 8.067, 15.668], [2.012, 0.276, 8.821], [4.918, 3.121, 5.588], [3.419, 4.945, 10.91], [10.025, 1.533, 5.744], [9.583, 2.104, 11.166], [5.99, 5.756, 15.357], [5.261, 4.447, 9.315], [3.613, 2.255, 6.099], [4.814, 6.933, 9.625], [5.246, 10.279, 11.659], [2.034, 9.871, 22.712], [9.04, 8.2, 23.842], [0.3, 5.763, 22.234], [0.316, 3.902, 21.234], [9.153, 2.872, 21.683], [7.374, 2.954, 18.988], [9.049, 4.774, 22.739], [3.368, 0.626, 16.648], [7.285, 5.902, 18.165], [7.29, 6.955, 23.97], [10.104, 1.958, 17.118], [7.06, 1.256, 21.414], [5.538, 1.808, 23.416], [7.344, 3.81, 21.108], [0.171, 6.635, 20.328], [9.06, 2.23, 19.748], [2.172, 2.57, 19.54], [9.533, 9.452, 16.702], [3.781, 0.472, 23.249], [7.282, 0.472, 23.26], [5.537, 8.208, 23.835], [1.118, 7.606, 17.001], [3.816, 3.898, 21.104], [3.183, 5.068, 17.688], [4.059, 2.402, 17.325], [3.792, 9.394, 24.552], [7.063, 9.013, 20.036], [9.04, 1.804, 23.432], [9.645, 7.545, 16.333], [0.04, 0.452, 15.861], [5.376, 7.63, 20.034], [3.8, 5.767, 22.232], [3.786, 6.355, 20.263], [2.039, 1.808, 23.414], [7.309, 6.384, 20.216], [2.029, 7.301, 22.035], [3.061, 5.13, 15.704], [3.921, 1.303, 21.446], [8.439, 4.26, 17.748], [5.328, 4.371, 15.874], [2.038, 2.864, 21.616], [5.55, 4.78, 22.729], [4.778, 10.066, 17.675], [0.279, 0.47, 23.259], [5.531, 7.3, 22.03], [3.79, 6.953, 23.973], [6.868, 1.638, 17.64], [0.286, 9.39, 24.56], [3.321, 8.991, 15.79], [9.03, 8.071, 20.077], [7.28, 9.393, 24.56], [4.025, 9.045, 20.066], [2.049, 4.778, 22.73], [0.29, 6.949, 23.979], [8.903, 7.221, 18.18], [7.305, 5.764, 22.232], [0.384, 1.389, 21.44], [4.852, 1.042, 15.25], [7.556, 9.707, 12.647], [5.539, 9.873, 22.7], [5.28, 8.537, 16.459], [0.04, 9.335, 19.823], [5.921, 2.409, 16.104], [9.731, 3.681, 15.997], [5.545, 2.859, 21.736], [2.036, 8.203, 23.84], [5.452, 2.39, 19.709], [1.378, 4.02, 15.694], [5.753, 7.397, 18.049], [9.043, 7.297, 22.034], [9.034, 9.867, 22.714], [3.856, 3.7, 18.908], [8.762, 0.181, 14.621], [6.428, 5.622, 13.821], [1.557, 0.206, 17.432], [0.952, 9.027, 14.791], [8.293, 1.965, 13.451], [7.727, 2.997, 15.242], [5.246, 4.41, 12.459], [2.356, 10.075, 13.341], [1.372, 3.357, 11.911], [5.517, 10.69, 19.894], [0.404, 1.12, 19.137], [4.725, 6.761, 15.537], [5.917, 4.521, 18.622], [3.589, 4.24, 13.904], [9.606, 5.603, 15.243], [7.22, 6.399, 16.181], [1.886, 2.802, 13.858], [8.52, 6.087, 13.218], [2.245, 6.736, 14.84], [1.898, 7.92, 19.933]]}, "notes_on_the_results": {"known_limit": "Where our DFT code holds a lanthanide's 4f shell in the core, it uses pslibrary's PAW files with an added f projector. That projector was set by agreement with VASP, so a repeat in VASP isn't wholly independent. "}, "run_times": ["melt and quench of 2 cells with the learned potential PET-MAD, 64 runs (164 atoms): 2,441 to 5,552 s each on 4 vCPUs (AMD EPYC, Intel Xeon).", "r²SCAN relaxation in our DFT code, 128 runs (164 atoms): 108 to 2,228 s each on 16 vCPUs (AMD EPYC, Intel Xeon).", "HSE06 single point in our DFT code, 4 runs (164 atoms): 458 to 1,429 s each on 16 vCPUs (AMD EPYC, Intel Xeon)."]}